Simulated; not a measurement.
{"formula": "TaBe2", "space_group": "Fd-3m", "property": "Bader charges", "method": {"name": "r²SCAN, with Bader's analysis of the density", "program": "our DFT code", "known_error": "In our tests on over 100 crystals, our DFT code's and VASP's mean charges of an element differed by 0.01 e in the median, and by about 0.3 e at most, in perchlorates, where our DFT code's match a calculation with all the electrons."}, "notes": ["A Bader charge is not an oxidation state: in a salt it's usually smaller, and in an alloy it also counts how the atoms share the space.", "Our own script averages the atoms' charges, and gives any maximum of the density on a bond between two like atoms of a non-metal or metalloid to those atoms.", "Electrons between the atoms, as in an electride, count as an atom's unless the density has a maximum there.", "The values leave out spin–orbit coupling.", "The remaining notes are on the crystal's structure and ground state.", "A real form can lie above another if it is made at high pressure or temperature. DFT can also misrank two forms, as r²SCAN puts rutile above anatase, and hcp Co above bcc."], "values": {"mean_charges_e": {"Ta": 0.04, "Be": -0.02}, "mean_basin_volumes_Å3": {"Ta": 17.6, "Be": 8.4}}, "structure": {"origin_choice": 2, "cell": {"a": 6.509}, "sites": [["Ta", "8a", 0.125, 0.125, 0.125], ["Be", "16d", 0.5, 0.5, 0.5]], "relaxed_in": "r²SCAN", "starting_structure": "a calculated one from the Materials Project"}, "ground_state": {"method": "r²SCAN", "program": "our DFT code", "energy_above_hull_meV_per_atom": 31, "magnetic_order": "none"}, "notes_on_the_results": {"notes": ["The remaining notes are on the crystal's structure and ground state.", "Another structure of this formula, one from OQMD in space group P6/mmm, lies 11 meV per atom below the crystal."]}, "run_times": {"this_property": ["Our DFT code, r²SCAN single point with Bader charges (6 atoms, 11×11×11 k-mesh): 11 s on 4 vCPUs (AMD EPYC)."]}}